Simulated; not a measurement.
{"series": "Knocking atoms off bare Al(111), then modified (added O: 1 in the cell, or 1.2 per nm²), along the normal", "what_changes": "the kicked atoms", "about": "These values are gathered from the members' own records, and the series may have further members that aren't given here. A pair of members is compared in the methods that have both. The methods disagree on it if two put it in opposite orders, each by more than any stated margin, and it's otherwise too close to tell if one is within that margin. Signs are counted likewise. A percentage is null where the mean size is within the margin. Agreement between methods doesn't show that they're right.", "quantities": [{"quantity": "the least kick that takes it off, in eV", "methods_and_checks": ["Molecular dynamics in r²SCAN in VASP, on few k-points, with each threshold found to within 3%. Where surfaces are compared, each has one site, chosen for its few bonds to the host, and beside a foreign atom if any is. It needn't be the easiest site. A group's atoms all get the same velocity, and the threshold for a recoil of just one of them could be quite different. A sample was searched again in other functionals. Three thresholds in r²SCAN were checked against electron-beam damage. A threshold's largest part is the energy to free an atom, which was checked by 24 elements' cohesive energies, without zero-point or spin–orbit terms. In r²SCAN those are a mean of 0.36 eV (6%) off, and the differences between elements 0.51 eV (25%), of which 94% have the right sign. The three thresholds meet the marks that were set beforehand, but those differences miss theirs, of 20%, so a comparison between elemental solids is rough."], "members": [{"member": "Al from atom 54, with 10 bonds to Al and O", "r²SCAN": 5.09}, {"member": "AlO from atom 54, with 11 bonds to Al", "r²SCAN": 10.7, "PBEsol": 10.3, "RPBE": 8.98}, {"member": "O from atom 60, with 3 bonds to Al", "r²SCAN": 8.26}]}, {"quantity": "the frozen removal energy, in eV", "methods_and_checks": ["In VASP, on few k-points. The energy to take the kicked atoms far away with every atom frozen, theirs and the slab's, as single points on the r²SCAN structure. The slab and the free atoms are each neutral, and each the lowest that a few starting spins led to. The other methods start from r²SCAN's electronic states, and only rVV10 has long-range dispersion. Nothing relaxes, so it's more than a desorption energy. It can't be measured."], "members": [{"member": "Al from atom 54, with 10 bonds to Al and O", "r²SCAN": 4.95, "r²SCAN+rVV10": 5.11, "PBEsol": 5.1, "RPBE": 4.17}, {"member": "AlO from atom 54, with 11 bonds to Al", "r²SCAN": 6.69, "r²SCAN+rVV10": 6.9, "PBEsol": 6.67, "RPBE": 5.53}, {"member": "O from atom 60, with 3 bonds to Al", "r²SCAN": 7.41, "r²SCAN+rVV10": 7.47, "PBEsol": 7.76, "RPBE": 6.83}], "agreement": {"margin": 0.1, "all methods": {"on_each_member's_sign": {"agree": 3, "disagree": 0}, "on_each_pair's_order": {"agree": 3, "disagree": 0}}, "r²SCAN+rVV10 against r²SCAN": {"on_each_member's_sign": {"agree": 3, "disagree": 0}, "on_each_pair's_order": {"agree": 3, "disagree": 0}, "mean_difference": 0.143, "mean_absolute_difference_as_percent_of_the_mean_size": 2.3, "mean_absolute_difference_in_changes_between_members_as_percent_of_their_mean_size": 6.1}, "PBEsol against r²SCAN": {"on_each_member's_sign": {"agree": 3, "disagree": 0}, "on_each_pair's_order": {"agree": 3, "disagree": 0}, "mean_difference": 0.16, "mean_absolute_difference_as_percent_of_the_mean_size": 2.7, "mean_absolute_difference_in_changes_between_members_as_percent_of_their_mean_size": 15.0}, "RPBE against r²SCAN": {"on_each_member's_sign": {"agree": 3, "disagree": 0}, "on_each_pair's_order": {"agree": 3, "disagree": 0}, "mean_difference": -0.84, "mean_absolute_difference_as_percent_of_the_mean_size": 13.2, "mean_absolute_difference_in_changes_between_members_as_percent_of_their_mean_size": 23.6}}}]}